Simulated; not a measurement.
{"formula": "GdRh", "space_group": "Pm-3m", "property": "sound speeds, the Debye temperature, and rough estimates of the thermal conductivity", "method": {"name": "Christoffel's equation for sound, starting from the crystal as relaxed in r²SCAN+rVV10", "program": "dft", "run_in": "r²SCAN+rVV10", "by_quantity": ["Debye temperature, longitudinal speed of sound, transverse speed of sound: r²SCAN+rVV10, from the elastic constants"], "in_general": "The elastic constants, from strained cells in the ground state's own method, give the speeds and the Debye temperature. Cahill's model gives the conductivity of a glass, and Slack's formula a rough one for the crystal, with no scattering calculated and the anharmonicity guessed from Poisson's ratio. In our test on 51 measured crystals, with r²SCAN's elastic constants, Slack's was typically off by a factor of 2.6, either way. The ground state's own program gives the stresses. Our own scripts fit the elastic constants to them, and apply the published formulas."}, "values": {"longitudinal_sound_speed_of_a_polycrystal_in_km/s": 3.84, "shear_sound_speed_of_a_polycrystal_in_km/s": 1.77, "Debye_mean_of_the_sound_speeds_in_km/s": 1.99, "highest_sound_speed_in_any_direction_in_km/s": 3.85, "lowest_sound_speed_in_any_direction_in_km/s": 1.75, "acoustic_impedance_of_a_polycrystal_in_MRayl": 41.2, "Debye_temperature_from_the_elastic_constants_in_K": 218, "least_lattice_thermal_conductivity_at_300_K_by_Cahill's_model_in_W/(m_K)": 0.53, "lattice_thermal_conductivity_at_300_K_by_Slack's_formula_in_W/(m_K)": null}, "structure": {"cell": {"a": 3.429}, "sites": [["Gd", "1a", 0, 0, 0], ["Rh", "1b", 0.5, 0.5, 0.5]], "relaxed_in": "r²SCAN+rVV10", "starting_structure": "a measured one from the Crystallography Open Database"}, "notes_on_the_results": {"notes": ["Sound, from the elastic constants by the DFT code's r²SCAN+rVV10: in a polycrystal 3.84 km/s lengthwise and 1.77 in shear, from a bulk modulus of 114 GPa, a shear modulus of 33.4 GPa and a density of 10.71 g/cm³. Its acoustic impedance is 41.2 MRayl.", "The three waves' speeds in km/s are 3.84, 1.77 and 1.77 along a. Over all directions they range from 1.75 to 3.85.", "Debye temperature: 218 K, from a mean speed of 1.99 km/s, which is over the single crystal's directions and weights the slowest waves most.", "Cahill's model gives 0.53 W/(m K) at 300 K for the conductivity that its lattice would have as a glass, which is roughly the least that it could have.", "In r²SCAN+rVV10 it is a metal, whose electrons carry and scatter heat, so Slack's estimate is left out."]}, "run_times": {"this_calculation": ["r²SCAN+rVV10 relaxation in a fixed cell for the elastic constants, 3 runs (2 atoms, 24×24×24 k-mesh, spin-polarised, 1 step): 12 to 87 s each on 16 vCPUs (AMD EPYC), summing to 2.6 min."]}}